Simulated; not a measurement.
{"formula": "CaLa2Te3", "space_group": "P-3m1", "property": "band gap", "method": {"name": "HSE06, without phonons or spin–orbit coupling, but for the values that name the coupling", "program": "dft", "known_error": "In our tests HSE06 closed several narrow gaps, of up to 0.3 eV, and an optical one of 0.75 eV. A zero can also be false where the real crystal has a lower symmetry."}, "notes": ["The calculation keeps the crystal's symmetry, so it could miss a gap that needs orbitals or charges to order, or atoms to pair."], "values": {"band_gap_eV": 0.0, "band_gap_with_spin_orbit_eV": 0.0}, "structure": {"cell": {"a": 4.535, "c": 11.176}, "sites": [["Ca", "1a", 0, 0, 0], ["La", "2d", "1/3", "2/3", 0.3387], ["Te", "1b", 0, 0, 0.5], ["Te", "2d", "1/3", "2/3", 0.8403]], "relaxed_in": "r²SCAN+rVV10", "starting_structure": "a calculated one from the Open Quantum Materials Database"}, "ground_state": {"method": "r²SCAN+rVV10", "program": "dft", "energy_above_hull_meV_per_atom": 16, "band_gap_eV": 0.0, "band_gap_with_spin_orbit_eV": 0.0, "magnetic_order": "none"}, "notes_on_the_results": {"notes": ["When HSE06 is made self-consistent with spin–orbit coupling, there is still no gap."]}, "run_times": {"this_property": ["HSE06 single point with band energies (6 atoms, 72 k-points, bands at 7 k-points): 69 s on 16 vCPUs (AMD EPYC).", "r²SCAN+SOC single point with band energies (6 atoms, 144 k-points, with a search for the band edges over many further k-points): 21 s on 16 vCPUs (AMD EPYC).", "HSE06+SOC single point with band energies (6 atoms, 72 k-points, bands at 1 k-point): 5.0 min on 16 vCPUs (AMD EPYC).", "r²SCAN single point, 2 runs (6 atoms): 6 s (50 k-points) and 17 s (605 k-points) on 4 vCPUs (AMD EPYC).", "r²SCAN single point with band energies (6 atoms, 243 k-points, bands at 139 k-points): 27 s on 4 vCPUs (AMD EPYC).", "Together these used 1.8 vCPU-hours."]}}